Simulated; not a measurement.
{"property": "binding of a point defect to a dislocation", "host": "SiC", "host_structure": "zinc-blende", "dislocation": "Lomer edge dislocation", "burgers_vector": "1/2⟨110⟩, 3.08 Å long", "line": "⟨110⟩", "glide_plane": "{001}", "core": "C core", "form": "5/7 ring (rings as seen along the line)", "defect": "Nb in place of Si", "series": ["Substitutes for Si, and its vacancy, at the Lomer edge dislocation (C core) in 3C-SiC, by defect", "Nb in place of Si at the dislocations of 3C-SiC, by dislocation"], "definition": "The defect's energy in the perfect crystal less that at its best place found at the core, each over the same cell without it, so that a positive value means attraction. The defect is defined by the atoms added and removed, and may take any shape. The main value has the Fermi level at the middle of each method's own gap, and on each side the charge that HSE06 makes stable there, among those found. The cores' own bands keep their filling.", "cell": "A periodic cell of 560 atoms, 12.3 Å long along the line, has two straight dislocations of opposite sign. Each lies 15 Å from the nearest other, and the cell was strained to cancel its mean stress, except along the line. The two cores are chemically unlike. One dislocation takes the defect.", "method": "Plane-wave PAW DFT in our DFT code, at 0 K, with no vibrations or spin–orbit coupling. Every run has a cutoff of 330 eV (the middle of its fade, and below the program's default for many elements) and Gaussian smearing of 0.01 eV. r²SCAN relaxed the structures, at its own lattice. The values in HSE06 and a dielectric-dependent r²SCAN hybrid (15.3% exact exchange, which is 1/ε∞ in r²SCAN) are single points on those. Each supercell's energy follows our DFT code's search for lower electronic states, magnetic ones included. The reference is a perfect supercell of 576 atoms with the same length along the line. Forces are under 0.02 eV/Å, at the k-point (¼, ¼, ¼). Charged cells have Kumagai and Oba's correction, with r²SCAN's static permittivity (a mean of 9.8), and the two cells are aligned by the potential at the atoms farthest from the cores. A charge counts only where our own test finds its carriers bound to the defect, and not spread through the cell or along a core. A carrier that only a hybrid's own relaxation would trap is missed.", "search": "At the core the learned potential PET-MAD made 55 relaxations, from unlike sites and from random leaps. At each charge of the main search another learned potential relaxed 32 starts. DFT relaxed 10 structures: the lowest of those and some sites picked for their strain or bonding, and at other charges its own lowest. The perfect crystal was searched likewise, with 3 in DFT.", "known_errors": "This kind of calculation missed its small check against measurements. In Si, r²SCAN binds neutral O 44% and neutral B 90% more strongly than measured, and neutral Au 53% more weakly, though measurements average over sites. A weaker check of sites, mostly against images of nitride alloys, passed with 9 of 10: in eight cases in GaN, AlN and diamond (four from one experiment) r²SCAN puts the solute on the observed side of the core, as its size alone would, and in GaN it picks the dislocation that gathers more Al, but not the one that gathers more Mg. Binding energies in other hosts, and the charge levels, are unchecked. In 15 repeats, a cell with 1.8 times the atoms changed r²SCAN's binding by 0.025 eV (3%) on average, and by up to 0.08 eV (20%) for a charged dopant in GaAs. In 5, a longer line changed it by 0.016 eV (1%) on average. In 29 random cases, two searches from different seeds, one twice as wide and neither with exchanges of atoms, gave main values within 0.05 eV in 25. For a vacancy and an interstitial in SiC they differed by 0.6 and 0.7 eV (19 and 66%). In 6 cases the energy at some charge differed by over 0.1 eV, so the other charges and the levels are less sure. On 67 bindings in 14 semiconductors, r²SCAN in VASP differed by 0.024 eV (2%) on average, and at most by 0.18 eV (43%), for Cu in InP. That leaves out five in which VASP ended in another spin state, and those in which it gave no value. In 58 tests of r²SCAN, PBEsol and RPBE on small cells, these settings gave forces within 0.5% of those at 600 eV with the default cores.", "doubts": ["Some of these results are doubtful; see the notes after them."], "charge": {"at_the_core": 1, "in_the_perfect_crystal": 1}, "binding_energy_eV": {"r²SCAN": 1.35, "HSE06": 1.33, "dielectric-dependent r²SCAN hybrid": 1.37}, "agreement": "All find attraction. They span 0.04 eV, or 3% of their mean size.", "by_charge": {"+1": {"r²SCAN at the core": "4 C at 2.05–2.16 Å, 0.0 μB", "r²SCAN in the perfect crystal": "4 C at 2.02 Å, 0.0 μB", "binding_eV": {"r²SCAN": 1.35, "HSE06": 1.33}}, "0": {"r²SCAN at the core": "4 C at 2.10–2.21 Å, 1.0 μB", "r²SCAN in the perfect crystal": "leaves electrons in a band"}, "−1": {"r²SCAN at the core": "4 C at 2.18–2.22 Å, 2.0 μB, but not stable while the clean core is neutral, so the core itself may hold these carriers", "r²SCAN in the perfect crystal": "leaves electrons in a band"}}, "charge_levels": {"about": "Transitions between the charges that count, in eV above the perfect crystal's valence edge, so with no shallow, hydrogen-like ones. HSE06 has only the charges that r²SCAN makes stable in or near its gap, at the core or in the crystal. The core's are given only within the window in which the clean core stays neutral, as judged by the clean array's bands and by opening a bond to trap two carriers.", "r²SCAN": {"crystal's_gap": 1.72, "in_the_perfect_crystal": "none found", "window": [0.34, 1.66], "at_the_core": {"+1/0": 1.14}, "binding_eV_with_the_Fermi_level_at_the_window's_ends": [1.35, 1.87]}, "HSE06": {"crystal's_gap": 2.23, "in_the_perfect_crystal": "none found", "window": [0.34, 2.18], "at_the_core": {"+1/0": 1.45}, "binding_eV_with_the_Fermi_level_at_the_window's_ends": [1.33, 2.05]}}, "structures_in_r²SCAN": {"about": "Of the main states. Atoms are given in Å from the guest, with z along the line, and at the core y normal to {001}. The crystal's nearest neighbours are 1.89 Å apart. A Löwdin charge depends on its basis, and suits only a comparison of the two places.", "clean_core": {"period_ang": 3.08, "in_6.16_ang_of_line": {"rings_of_3_4_5_or_7_atoms": {"5": 4, "7": 4}, "atoms_without_their_four_usual_neighbours": {"C bonded to 1 C and 3 Si": 4}}, "shortest_and_longest_bonds_ang": {"Si–C": [1.79, 2.07], "C–C": [1.64, 1.64]}, "least_and_greatest_bond_angle_deg": [92, 129]}, "at_the_core": {"ang_from_the_core's_middle": 3.0, "side": "away from the extra half-plane (stretched)", "clean_site's_Voronoi_volume_percent_over_the_crystal's": 19.8, "clean_site's_neighbours": {"C": 4}, "electron's_potential_energy_at_the_clean_site_over_the_far_atoms'_eV": -0.91, "nearest_atoms": "4 C at 2.05–2.16 Å", "ang_off_its_site": 0.11, "host_atoms_that_moved_over_0.3_bonds": 0, "Lowdin_charge_e": 1.28, "moment_added_to_the_cell_muB": 0.0, "charge_correction_eV": 0.1, "atoms": ["Nb 0.00 0.00 0.00", "C 0.00 -1.33 1.57", "C 0.00 -1.33 -1.57", "C -1.91 1.01 0.00", "C 1.91 1.01 0.00", "Si 0.00 -0.08 -3.10", "Si 0.00 -0.07 3.10", "Si -2.05 2.10 -1.56", "Si 2.05 2.10 -1.56", "Si -2.05 2.10 1.56", "Si 2.05 2.10 1.56", "Si -1.61 -2.49 1.54", "Si 1.61 -2.49 1.54", "Si -1.61 -2.49 -1.54", "Si 1.61 -2.49 -1.54", "Si -3.35 -0.24 0.00", "Si 3.35 -0.24 0.00"]}, "in_the_perfect_crystal": {"nearest_atoms": "4 C at 2.02 Å", "ang_off_its_site": 0.0, "host_atoms_that_moved_over_0.3_bonds": 0, "Lowdin_charge_e": 1.21, "moment_added_to_the_cell_muB": 0.0, "charge_correction_eV": 0.11, "atoms": ["Nb 0.00 0.00 0.00", "C 0.96 -0.68 1.65", "C 0.96 -0.68 -1.65", "C 0.00 2.02 0.00", "C -1.91 -0.68 0.00", "Si -0.01 0.01 -3.13", "Si -0.01 0.01 3.13", "Si -0.91 2.55 -1.57", "Si -2.71 0.01 -1.57", "Si -0.91 2.55 1.57", "Si -2.71 0.01 1.57", "Si 1.82 2.55 0.00", "Si -1.80 -2.56 0.00", "Si 2.72 0.00 -1.56", "Si 2.72 0.00 1.56", "Si 0.90 -2.57 -1.56", "Si 0.90 -2.57 1.56"]}}, "notes_on_the_results": {"doubts": ["So whatever happens over about 5 Å from a core may owe more to the cell than to a lone dislocation."]}, "run_times": ["r²SCAN relaxation of the host alone in the dipole's cell, with a search for lower electronic states, in our DFT code (560 atoms): 261 s on 16 vCPUs (AMD EPYC).", "a search of a defect's sites and shapes, with the learned potential PET-MAD, 2 runs (560 to 576 atoms): 253 to 276 s each on 16 vCPUs (Intel Xeon).", "r²SCAN relaxation of the defect in the dipole's cell, with a search for lower electronic states, in our DFT code, 10 runs (560 atoms): 26 to 112 s each on one H100.", "relaxations with a learned potential, and not DFT, 6 runs (560 to 576 atoms): 4 to 7 s each on one shared H100.", "HSE06 single point of the defect in the dipole's cell, with a search for lower electronic states, in our DFT code, 3 runs (560 atoms): 40 to 63 s each on one H100.", "HSE06 single point of the host alone in the dipole's cell, with a search for lower electronic states, in our DFT code (560 atoms): 32 s on one H100.", "r²SCAN relaxation of carriers that the clean core traps, in the dipole's cell, with a search for lower electronic states, in our DFT code, 2 runs (560 atoms): 290 to 336 s each on 16 vCPUs (AMD EPYC).", "dielectric-dependent r²SCAN hybrid single point of the defect in the dipole's cell, with a search for lower electronic states, in our DFT code (560 atoms): 50 s on one H100.", "dielectric-dependent r²SCAN hybrid single point of the host alone in the dipole's cell, with a search for lower electronic states, in our DFT code (560 atoms): 39 s on one H200.", "r²SCAN relaxation of the host alone in the perfect supercell, with a search for lower electronic states, in our DFT code (576 atoms): 245 s on 16 vCPUs (AMD EPYC).", "r²SCAN relaxation of the defect in the perfect supercell, with a search for lower electronic states, in our DFT code, 3 runs (576 atoms): 23 to 43 s each on one H100.", "HSE06 single point of the defect in the perfect supercell, with a search for lower electronic states, in our DFT code (576 atoms): 33 s on one H100.", "HSE06 single point of the host alone in the perfect supercell, with a search for lower electronic states, in our DFT code (576 atoms): 29 s on one H200.", "dielectric-dependent r²SCAN hybrid single point of the defect in the perfect supercell, with a search for lower electronic states, in our DFT code (576 atoms): 42 s on one H100.", "dielectric-dependent r²SCAN hybrid single point of the host alone in the perfect supercell, with a search for lower electronic states, in our DFT code (576 atoms): 36 s on one H200."]}